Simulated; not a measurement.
{"formula": "Mg2HfNi9", "space_group": "R-3m", "property": "plasma frequency and Fermi velocity", "method": {"name": "r²SCAN", "program": "The DFT code and BoltzTraP2 26.3.1", "known_error": "In our tests on 28 metals, its plasma frequencies missed the measured ones by 13% in the median and were mostly too high, most of all in the magnets Fe and FeSn, at 1.7 and 2.6 times the measured."}, "notes": ["BoltzTraP2 interpolated the bands from 1030 irreducible k-points. The sums over the Fermi surface are at 300 K, without spin–orbit coupling. The plasma frequency is Drude's, unscreened. All electrons are taken to have one mean free path λ, which isn't calculated. Correlations that make electrons heavier are left out.", "These are the figures of the magnetic order that is given, and can change much with that order."], "caution": "The crystal's structure or ground state is in some doubt; see the notes after the results.", "structure": {"cell": {"a": 4.722, "c": 23.373}, "sites": [["Mg", "6c", 0, 0, 0.1428], ["Hf", "3a", 0, 0, 0], ["Ni", "3b", 0, 0, 0.5], ["Ni", "6c", 0, 0, 0.334], ["Ni", "18h", 0.1655, 0.8345, 0.25]], "relaxed_in": "r²SCAN", "starting_structure": "a calculated one from the Alexandria database"}, "values": {"plasma_frequency_eV": 3.34, "rms_fermi_velocity_1e5_m_per_s": 2.71, "resistivity_times_mean_free_path_1e-16_ohm_m2": 13.6, "lowest_plasma_frequency_eV": 2.89, "highest_plasma_frequency_eV": 3.54, "resistivity_times_mean_free_path_along_best_axis_1e-16_ohm_m2": 12.7, "resistivity_times_mean_free_path_along_worst_axis_1e-16_ohm_m2": 16.1, "spin_polarisation_of_current_percent": 19}, "ground_state": {"method": "r²SCAN", "program": "dft", "energy_above_hull_meV_per_atom": 31, "magnetic_order": "ferromagnetic"}, "notes_on_the_results": {"notes": ["The plasma frequency is 3.54 eV in the ab plane and 2.89 along c, with a root mean square of 3.34.", "The resistivity times λ is 12.7 × 10⁻¹⁶ Ω m² in the ab plane and 16.1 along c, with a harmonic mean of 13.6.", "The mean plasma frequency is 2.57 eV for the majority spin and 2.12 eV for the minority spin, which add in squares. In these sums the two spins have 0.19 and 0.53 states per eV and atom, with root-mean-square velocities of 4.05 and 2.02 × 10⁵ m/s. With one relaxation time, the current's spin polarisation is 19%, in favour of the majority spin.", "The remaining notes are on the crystal's structure and ground state.", "DFT often gives a metal weak moments that the real one lacks, so this one's may not be real."]}, "run_times": {"this_property": ["r²SCAN single point with band energies, 9 runs (12 atoms, 784 k-points, spin-polarised): from 21 s (bands at 58 k-points) to 87 s (bands at 320 k-points) on 16 vCPUs (AMD EPYC), summing to 6.9 min.", "BoltzTraP2, band interpolation and Boltzmann transport, 4 runs (12 atoms): from 11 s (18 bands, 58 irreducible k-points) to 24 s (21 bands, 1,030 irreducible k-points) on 4 vCPUs (AMD EPYC), summing to 63 s.", "Together these used 1.9 vCPU-hours."]}}